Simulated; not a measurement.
{"film": "amorphous ZrSiO₄", "guest": "Os", "method": "Plane-wave PAW DFT in our DFT code, at Γ, in fixed periodic cells with one added atom of the guest. Many starts were proposed by a learned potential, and r²SCAN found every structure here, with a cutoff of 330 eV, coarse grids and a held total spin. Energies are single points at those structures, with a free spin and the program's search for lower electronic states, in r²SCAN, r²SCAN+rVV10 and PBEsol at 570 eV, and in HSE06 and DD-PBE0 at 510 eV. (The cutoffs are smooth, and the program's warnings quote their upper ends, 10% higher.) Another method may prefer another site, spin or path than r²SCAN's. DD-PBE0 is PBE0 with 1/ε∞ of exact exchange, here 0.3. A full shell with a wide gap was tested for a magnetic state only in r²SCAN. There is no spin–orbit coupling, and no thermal or zero-point term. A cell's highest filled and lowest empty Kohn–Sham levels are given where they lie at the guest, shifted for its images, which can put them outside the gap.", "cells": "The film is modelled by 6 periodic cells, with no surface, which were chosen from 8 for a low energy, a wide gap and few dangling bonds. First the learned potential PET-MAD-S 1.6 quenched them from the melt at a median rate of about 70 K/ps, with springs to keep hot anions from pairing. r²SCAN, in an earlier build of our DFT code, then aged each by keeping whichever of over 100 local disturbances lowered it, and r²SCAN+rVV10 relaxed it to zero stress. This record uses 2 of them.", "check_against_measurements": "We found no measured energy of solution or charge level to check these against. Ten ions' bonds in silica, two silicate glasses and As₂Se₃ were a mean of 3.7% from those in X-ray absorption, and mostly too long, which missed our mark of 3%. The measured ions have compensating charges nearby, which these lack, and six are in a glass of another composition.", "known_errors": "Cells scatter by a median 0.14 eV, and in 10 trials another seed's first search moved the stablest energy by a mean of 0.15 eV (each about 6% of a typical one), and at worst by 0.65 eV. In cells four times as large, 9 energies at charge +1 moved by a mean of 0.02 eV (about 1%), 16 at +2 by 0.10 eV (2%), and 10 at higher charges by 0.25 eV (5%), and at worst by 0.53 eV. About a tenth of charged sites have a potential that is centred away from the guest, and can be further off. VASP's r²SCAN, at the same structures, differed from 21 energies of solution by a mean of 0.04 eV (1.5%). A search twice as hard found a site over 0.1 eV lower for 16 of 81 charges, and ended that much higher for 3. Real films have rarer and deeper sites, and other defects, than a few small cells do, and their density may differ.", "film_alone": {"atoms_in_a_cell": {"O": 72, "Si": 18, "Zr": 18}, "density_g_per_cm3": 3.84, "r²SCAN_permittivity_at_Γ_as_a_median_of_three_cells": {"static": 10.43, "optical": 3.29}, "gap_at_Γ_eV": {"r²SCAN": 4.34, "r²SCAN+rVV10": 4.32, "PBEsol": 3.81, "HSE06": 5.51, "DD-PBE0": 6.78}}, "definitions": "An energy of solution is that of moving one atom from its own crystal (hcp Os, relaxed in each semilocal method on a dense mesh), or from the vacuum, to the lowest site found in a cell. Any electrons go to or from the middle of that method's gap. A real contact sets another Fermi level, and each eV higher adds the charge × 1 eV, so a negative energy needn't mean that the metal dissolves. A charge is the whole cell's, and needn't be the guest's oxidation state. Its images are corrected by Kumagai and Oba's scheme. Charges from −1 to +4 were tried. A learned potential relaxed over 100 starts in a cell, in its voids and its bonds, and at each charge r²SCAN relaxed the lowest few and some others. In cell 1 r²SCAN also started from low sites found there for V, Ta, W and Ru. In cell 2 r²SCAN also started from low sites found there for In, Sc and Au. The guest replaces no atom, so a slow reaction with the film could end lower. A charge has values only if r²SCAN leaves no loose electron, hole or spin in the film in at least half of the cells, though the film's own bonds may take up or give a pair of electrons. A level under 0 or over the gap lies in a band. Two of the film's atoms count as bonded up to 0.33 Å over their covalent radii's sum, unless both are Si, Ge, B or P and they share two or more N, O or C neighbours. A bond is listed as broken or made only if their distance also changes by over 0.5 Å, and a metal's contacts with metals, Si or Ge aren't listed.", "stablest_charge_at_mid-gap": {"r²SCAN": "+2", "r²SCAN+rVV10": "+2", "PBEsol": "+1", "HSE06": "+2", "DD-PBE0": "+2"}, "its_mean_energy_of_solution_eV": {"from_its_crystal": {"r²SCAN": 3.69, "r²SCAN+rVV10": 3.67, "PBEsol": 3.84}, "from_the_free_atom": {"r²SCAN": -4.39, "r²SCAN+rVV10": -4.89, "PBEsol": -5.62, "HSE06": -4.16, "DD-PBE0": -4.2}}, "references'_moments_μB": {"the_free_atom": 4.0}, "mean_charge_levels_over_the_valence_edge_eV": {"r²SCAN": {"+4/+3": 1.12, "+3/+2": 1.78, "+2/+1": 2.25, "+1/0": 2.76, "0/−1": 3.51}, "r²SCAN+rVV10": {"+4/+3": 1.11, "+3/+2": 1.8, "+2/+1": 2.24, "+1/0": 2.73, "0/−1": 3.52}, "PBEsol": {"+4/+3": 1.26, "+3/+1": 1.56, "+1/0": 2.43, "0/−1": 3.33}, "HSE06": {"+4/+3": 2.11, "+3/+2": 2.54, "+2/+1": 2.97, "+1/0": 3.66, "0/−1": 4.4}, "DD-PBE0": {"+4/+3": 2.8, "+3/+2": 3.23, "+2/+1": 3.72, "+1/0": 4.38, "0/−1": 5.13}}, "methods_agree_on": {"the_stablest_charge": false, "the_sign_from_its_crystal": true, "the_sign_from_the_free_atom": true}, "by_charge": {"−1": {"mean_from_its_crystal_eV": {"r²SCAN": 5.7, "r²SCAN+rVV10": 5.67, "PBEsol": 5.79}, "mean_from_the_free_atom_eV": {"r²SCAN": -2.38, "r²SCAN+rVV10": -2.89, "PBEsol": -3.67, "HSE06": -1.4, "DD-PBE0": -1.15}, "r²SCAN_lowest_sites": {"cell 1": {"from_its_crystal_eV": 5.25, "charge_correction_in_that_eV": 0.12, "film's_bonds_changed": {"broken": {"Zr–O": 1}, "made": {"Zr–O": 1}}, "neighbours_Å": "O 1.96, O 2.15, O 2.28, Zr 2.42", "guest's_Bader_charge_e": 0.01, "cell's_moment_μB": 1.0, "guest's_Hirshfeld_moment_μB": 0.82, "highest_filled_level": {"over_the_film's_valence_edge_eV": 2.91, "share_on_the_guest": 0.64}, "atoms_within_3.6_Å_of_the_guest_xyz": "O 0.11 1.54 -1.21; O -0.11 -1.59 1.45; O 2.00 -0.17 1.09; Zr -1.82 -0.04 1.60; O -0.48 -1.88 -1.98; Zr -0.94 -2.63 -0.17; Zr 0.25 2.81 0.40; Zr 1.97 -2.16 1.38; O -2.75 -1.80 0.92; O -3.43 0.72 0.43; Si 3.19 0.86 1.27; O -2.70 1.10 -2.08; O 2.53 2.34 1.01"}, "cell 2": {"from_its_crystal_eV": 6.16, "charge_correction_in_that_eV": 0.18, "film's_bonds_changed": {"broken": {"Si–O": 1}}, "neighbours_Å": "O 2.07, O 2.07, O 2.09, Si 2.31, Zr 2.53", "guest's_Bader_charge_e": -0.1, "cell's_moment_μB": 1.0, "guest's_Hirshfeld_moment_μB": 0.68, "highest_filled_level": {"over_the_film's_valence_edge_eV": 2.64, "share_on_the_guest": 0.51}, "lowest_empty_level": {"over_the_film's_valence_edge_eV": 4.25, "share_on_the_guest": 0.41}, "atoms_within_3.6_Å_of_the_guest_xyz": "O -0.90 -1.35 1.28; O 0.47 -1.49 -1.35; O 0.00 1.65 1.28; Si -1.98 -0.21 -1.18; Zr 1.28 0.55 -2.11; O 2.20 2.02 -0.70; Si -1.07 2.86 0.92; Si -1.73 -0.86 2.54; O -2.18 1.14 -2.08; O -2.00 -1.49 -2.20; Zr 2.29 -2.33 -0.72; Zr 0.83 1.00 3.11; O 2.68 1.03 1.86; O -2.55 2.29 0.68; O 1.36 -3.13 0.82; O -3.46 -0.43 -0.40; O -0.93 0.30 3.38"}}}, "0": {"mean_from_its_crystal_eV": {"r²SCAN": 4.36, "r²SCAN+rVV10": 4.32, "PBEsol": 4.37}, "mean_from_the_free_atom_eV": {"r²SCAN": -3.72, "r²SCAN+rVV10": -4.25, "PBEsol": -5.09, "HSE06": -3.04, "DD-PBE0": -2.89}, "r²SCAN_lowest_sites": {"cell 1": {"from_its_crystal_eV": 4.18, "film's_bonds_changed": {"broken": {"Zr–O": 1}, "made": {"Zr–O": 1}}, "neighbours_Å": "O 1.89, O 2.04, O 2.15, Zr 2.52", "guest's_Bader_charge_e": 0.31, "cell's_moment_μB": 0, "highest_filled_level": {"over_the_film's_valence_edge_eV": 2.18, "share_on_the_guest": 0.59}, "lowest_empty_level": {"over_the_film's_valence_edge_eV": 3.68, "share_on_the_guest": 0.55}, "atoms_within_3.6_Å_of_the_guest_xyz": "O -0.16 1.40 -1.26; O 1.65 -0.19 1.20; O -0.31 -1.64 1.36; Zr -1.96 -0.10 1.59; Zr 0.07 2.81 0.32; O -0.75 -1.90 -2.03; Zr -1.13 -2.71 -0.26; Zr 1.75 -2.27 1.35; Si 2.92 0.79 1.27; O 2.31 2.28 0.98; O -2.90 -1.81 0.84"}, "cell 2": {"from_its_crystal_eV": 4.55, "film's_bonds_changed": "none", "neighbours_Å": "O 2.06, O 2.08, O 2.09, O 2.17, Zr 2.46", "guest's_Bader_charge_e": 0.43, "cell's_moment_μB": 0, "highest_filled_level": {"over_the_film's_valence_edge_eV": 2.37, "share_on_the_guest": 0.72}, "atoms_within_3.6_Å_of_the_guest_xyz": "O -0.30 1.53 1.34; O 0.02 -1.56 -1.38; O -1.79 -0.97 0.48; O 1.60 1.39 -0.46; Zr 0.97 0.23 -2.25; Si -2.70 -0.76 -0.96; Zr 1.75 -2.50 -0.65; Si -1.55 2.55 0.98; O -2.55 0.64 -1.75; Si 2.53 1.74 0.84; Zr 0.44 0.66 3.11; Si -2.25 -1.04 2.13; O 2.37 0.83 2.13; O -1.33 -0.10 3.02; O 3.06 -1.48 0.46; O -1.07 3.24 -0.42; O 2.46 -1.08 -2.27; O -2.97 1.82 0.75; O 0.74 -3.43 0.78"}}}, "+1": {"mean_from_its_crystal_eV": {"r²SCAN": 3.77, "r²SCAN+rVV10": 3.75, "PBEsol": 3.84}, "mean_from_the_free_atom_eV": {"r²SCAN": -4.31, "r²SCAN+rVV10": -4.81, "PBEsol": -5.62, "HSE06": -3.94, "DD-PBE0": -3.87}, "r²SCAN_lowest_sites": {"cell 1": {"from_its_crystal_eV": 3.36, "charge_correction_in_that_eV": 0.06, "film's_bonds_changed": {"broken": {"Zr–O": 11}, "made": {"Zr–O": 9}}, "neighbours_Å": "O 1.96, O 2.01, O 2.01, O 2.10, Zr 2.66", "guest's_Bader_charge_e": 0.89, "cell's_moment_μB": 1.0, "guest's_Hirshfeld_moment_μB": 0.79, "highest_filled_level": {"over_the_film's_valence_edge_eV": 2.28, "share_on_the_guest": 0.65}, "lowest_empty_level": {"over_the_film's_valence_edge_eV": 3.65, "share_on_the_guest": 0.58}, "atoms_within_3.6_Å_of_the_guest_xyz": "O 0.83 -1.23 -1.29; O -1.02 -1.54 0.79; O 0.73 1.74 -0.70; O -0.62 1.12 1.66; Zr -1.22 2.36 -0.03; Zr -2.57 -0.77 -0.31; O 2.66 -0.28 1.53; O -2.65 1.35 -1.27; Si 1.86 -1.35 2.35; O 1.04 -2.62 1.71; Si -0.09 0.94 3.17; Si -0.57 -2.86 1.60; Si 0.92 -2.57 -2.13; O 0.74 -0.53 3.37"}, "cell 2": {"from_its_crystal_eV": 4.18, "charge_correction_in_that_eV": 0.13, "film's_bonds_changed": "none", "neighbours_Å": "O 2.01, O 2.02, O 2.05, O 2.07, Zr 2.70", "guest's_Bader_charge_e": 0.6, "cell's_moment_μB": 1.0, "guest's_Hirshfeld_moment_μB": 0.74, "highest_filled_level": {"over_the_film's_valence_edge_eV": 1.48, "share_on_the_guest": 0.67}, "lowest_empty_level": {"over_the_film's_valence_edge_eV": 2.8, "share_on_the_guest": 0.56}, "atoms_within_3.6_Å_of_the_guest_xyz": "O -0.42 0.07 -1.96; O 0.09 -0.14 2.02; O 0.84 -1.82 -0.42; O -1.11 1.73 0.18; Si -1.37 -0.99 1.80; Zr -2.50 0.36 -0.97; Zr 1.54 -0.71 -2.22; O -2.74 -0.40 1.07; Si -0.23 -2.99 0.14; Si -0.18 3.01 -0.13; O 2.36 0.92 -1.73; O -0.99 -2.53 1.52; Zr 1.17 1.57 2.56; O 0.34 2.88 -1.66; O 1.01 3.11 0.98"}}}, "+2": {"mean_from_its_crystal_eV": {"r²SCAN": 3.69, "r²SCAN+rVV10": 3.67, "PBEsol": 4.23}, "mean_from_the_free_atom_eV": {"r²SCAN": -4.39, "r²SCAN+rVV10": -4.89, "PBEsol": -5.24, "HSE06": -4.16, "DD-PBE0": -4.2}, "r²SCAN_lowest_sites": {"cell 1": {"from_its_crystal_eV": 3.18, "charge_correction_in_that_eV": 0.44, "film's_bonds_changed": {"broken": {"Zr–O": 11}, "made": {"Zr–O": 10}}, "neighbours_Å": "O 1.93, O 1.95, O 2.00, O 2.09", "guest's_Bader_charge_e": 1.24, "cell's_moment_μB": 2.0, "guest's_Hirshfeld_moment_μB": 1.52, "highest_filled_level": {"over_the_film's_valence_edge_eV": 1.42, "share_on_the_guest": 0.54}, "lowest_empty_level": {"over_the_film's_valence_edge_eV": 2.52, "share_on_the_guest": 0.64}, "atoms_within_3.6_Å_of_the_guest_xyz": "O 0.58 1.69 -0.73; O 0.80 -1.20 -1.31; O -1.08 -1.49 0.78; O -0.68 1.09 1.65; Zr -1.34 2.44 0.07; Zr -2.67 -0.84 -0.36; O 2.52 -0.28 1.53; O 0.95 -2.59 1.72; O -2.71 1.34 -1.19; Si 1.80 -1.38 2.40; Si -0.17 0.91 3.19; Si -0.66 -2.84 1.61; Si 0.86 -2.56 -2.15; O 0.65 -0.55 3.40"}, "cell 2": {"from_its_crystal_eV": 4.2, "charge_correction_in_that_eV": 0.57, "film's_bonds_changed": "none", "neighbours_Å": "O 2.03, O 2.06, O 2.06, O 2.17", "guest's_Bader_charge_e": 1.22, "cell's_moment_μB": 2.0, "guest's_Hirshfeld_moment_μB": 1.67, "highest_filled_level": {"over_the_film's_valence_edge_eV": 1.49, "share_on_the_guest": 0.77}, "lowest_empty_level": {"over_the_film's_valence_edge_eV": 2.77, "share_on_the_guest": 0.68}, "atoms_within_3.6_Å_of_the_guest_xyz": "O 1.42 -0.14 1.44; O -1.46 0.66 -1.29; O -0.76 1.36 1.36; O 0.70 -1.46 -1.45; Zr -0.10 -0.36 2.86; Si -0.12 2.82 0.96; Si 1.91 -0.75 -2.30; O -0.24 3.11 -0.59; O -0.48 -2.22 2.37; O 2.88 1.64 -0.25; O 1.29 0.49 -3.08; Zr -2.69 -0.70 -2.14"}}}, "+3": {"mean_from_its_crystal_eV": {"r²SCAN": 4.08, "r²SCAN+rVV10": 4.04, "PBEsol": 4.53}, "mean_from_the_free_atom_eV": {"r²SCAN": -4.01, "r²SCAN+rVV10": -4.52, "PBEsol": -4.93, "HSE06": -3.94, "DD-PBE0": -4.04}, "r²SCAN_lowest_sites": {"cell 1": {"from_its_crystal_eV": 3.52, "charge_correction_in_that_eV": 0.96, "film's_bonds_changed": {"broken": {"Zr–O": 11}, "made": {"Zr–O": 12, "Si–O": 1}}, "neighbours_Å": "O 1.83, O 1.97, O 2.04, O 2.15, O 2.17", "guest's_Bader_charge_e": 1.55, "cell's_moment_μB": 1.0, "guest's_Hirshfeld_moment_μB": 0.74, "highest_filled_level": {"over_the_film's_valence_edge_eV": 1.16, "share_on_the_guest": 0.63}, "lowest_empty_level": {"over_the_film's_valence_edge_eV": 2.53, "share_on_the_guest": 0.6}, "atoms_within_3.6_Å_of_the_guest_xyz": "O 0.40 1.63 -0.73; O 0.95 -1.01 -1.40; O -1.28 -1.55 0.37; O 0.73 -1.50 1.36; O -0.95 1.17 1.57; O 2.48 0.14 1.57; Zr -2.82 -0.69 -0.55; Si -0.59 -2.55 1.46; Zr -1.54 2.71 0.13; Si 1.76 -0.88 2.57; Si 0.79 -2.28 -2.33; Si -0.40 1.22 3.11; O -2.85 1.58 -1.18; O 0.50 -0.13 3.51"}, "cell 2": {"from_its_crystal_eV": 4.63, "charge_correction_in_that_eV": 1.25, "film's_bonds_changed": "none", "neighbours_Å": "O 1.96, O 2.01, O 2.05, O 2.07", "guest's_Bader_charge_e": 1.64, "cell's_moment_μB": 3.0, "guest's_Hirshfeld_moment_μB": 2.36, "highest_filled_level": {"over_the_film's_valence_edge_eV": 0.16, "share_on_the_guest": 0.74}, "lowest_empty_level": {"over_the_film's_valence_edge_eV": 1.7, "share_on_the_guest": 0.78}, "atoms_within_3.6_Å_of_the_guest_xyz": "O 1.28 -0.18 1.47; O -1.44 0.61 -1.27; O -0.72 1.33 1.38; O 0.66 -1.39 -1.39; Si 1.89 -0.68 -2.26; Si -0.16 2.85 1.02; O -0.26 3.03 -0.55; Zr -0.13 -0.31 3.10; O -0.53 -2.12 2.43; O 2.83 1.66 -0.17; O 1.27 0.54 -3.06; Zr -2.72 -0.68 -2.16"}}}, "+4": {"mean_from_its_crystal_eV": {"r²SCAN": 5.13, "r²SCAN+rVV10": 5.09, "PBEsol": 5.18}, "mean_from_the_free_atom_eV": {"r²SCAN": -2.96, "r²SCAN+rVV10": -3.47, "PBEsol": -4.28, "HSE06": -3.3, "DD-PBE0": -3.45}, "r²SCAN_lowest_sites": {"cell 1": {"from_its_crystal_eV": 4.04, "charge_correction_in_that_eV": 1.67, "film's_bonds_changed": {"broken": {"Zr–O": 11}, "made": {"Zr–O": 9, "Si–O": 1}}, "neighbours_Å": "O 1.84, O 1.87, O 1.93, O 2.00, O 2.12", "guest's_Bader_charge_e": 1.97, "cell's_moment_μB": 0, "highest_filled_level": {"over_the_film's_valence_edge_eV": 0.74, "share_on_the_guest": 0.61}, "lowest_empty_level": {"over_the_film's_valence_edge_eV": 2.23, "share_on_the_guest": 0.54}, "atoms_within_3.6_Å_of_the_guest_xyz": "O -1.09 -0.25 1.47; O 0.39 -1.69 -0.71; O 0.35 1.68 -0.88; O 1.80 -0.35 0.80; O -1.80 0.54 -0.98; Si -0.83 1.37 -2.08; Si -0.81 -2.73 -1.12; O -0.15 0.33 -3.09; Si 2.24 -1.65 1.74; O -1.93 -2.70 0.00; Si -1.39 0.03 3.02; Si -3.44 0.33 -0.95"}, "cell 2": {"from_its_crystal_eV": 6.23, "charge_correction_in_that_eV": 2.26, "film's_bonds_changed": {"broken": {"Zr–O": 2}, "made": {"Zr–O": 1}}, "neighbours_Å": "O 1.88, O 2.04, O 2.05, O 2.05, O 2.08, O 2.09", "guest's_Bader_charge_e": 1.92, "cell's_moment_μB": 2.0, "guest's_Hirshfeld_moment_μB": 1.35, "highest_filled_level": {"over_the_film's_valence_edge_eV": -0.25, "share_on_the_guest": 0.59}, "lowest_empty_level": {"over_the_film's_valence_edge_eV": 1.11, "share_on_the_guest": 0.6}, "atoms_within_3.6_Å_of_the_guest_xyz": "O -0.75 -0.10 -1.72; O 0.20 -0.12 2.03; O -1.23 1.61 0.33; O 1.75 0.78 -0.73; O 0.86 -1.87 -0.29; O -1.83 -0.74 0.67; Si -1.15 -1.13 2.12; Zr 2.08 -0.98 -1.78; Si -0.31 2.93 0.17; Zr -2.83 0.26 -0.91; Si -0.12 -3.11 0.39; O 0.19 2.85 -1.38; O -0.63 -2.63 1.88; O 0.88 2.91 1.29; Zr -0.41 1.54 -3.11; O 1.36 0.01 -3.32"}}}}, "doubts": ["Some of these results are doubtful; see the notes after them."], "notes_on_the_results": {"doubts": ["At charge +3, the cells' sites rank quite differently in PBEsol than in r²SCAN, so the mean there is probably too high, and its levels unsure."]}, "run_times": ["the guest's starting places, by geometry alone, 2 runs: 7 to 8 s each on 4 vCPUs (AMD EPYC 9755).", "relaxations with a learned potential, and not DFT, 24 runs (109 atoms): 7 to 17 s each on one shared H100.", "relaxations at each charge, in r²SCAN at the searches' cutoff, in our DFT code, 2 runs (109 atoms): 418 to 515 s each on one H100.", "relaxations at each charge, in r²SCAN at the searches' cutoff, in our DFT code, 12 runs (109 atoms): 631 to 3,515 s each on 4 vCPUs (AMD EPYC, AMD EPYC 9755).", "relaxations of the film with the guest taken out, in r²SCAN at the searches' cutoff, in our DFT code, 5 runs (108 atoms): 271 to 708 s each on 4 vCPUs (AMD EPYC 9755).", "single points in r²SCAN, then r²SCAN+rVV10, then PBEsol, with the search for lower states, in our DFT code, 14 runs (108 to 109 atoms): 109 to 829 s each on 8 vCPUs (AMD EPYC, AMD EPYC 9755).", "single points in HSE06, then DD-PBE0, with the search for lower states, in our DFT code, 2 runs (108 atoms): 16 to 18 s each on one H200.", "single points in r²SCAN, with the search for lower states, in our DFT code, 2 runs (108 atoms): 181 to 381 s each on 8 vCPUs (AMD EPYC 9755).", "single points in HSE06, then DD-PBE0, with the search for lower states, in our DFT code, 12 runs (109 atoms): 29 to 71 s each on one H100.", "the free atom in r²SCAN, in our DFT code (1 atoms): 30 s on 8 vCPUs (AMD EPYC).", "the free atom in r²SCAN+rVV10, in our DFT code (1 atoms): 38 s on 8 vCPUs (AMD EPYC).", "the free atom in PBEsol, in our DFT code (1 atoms): 22 s on 8 vCPUs (AMD EPYC).", "the free atom in HSE06, in our DFT code (1 atoms): 49 s on 8 vCPUs (AMD EPYC).", "the free atom in DD-PBE0, in our DFT code (1 atoms): 84 s on 8 vCPUs (AMD EPYC 9755).", "the guest's own crystal, relaxed in r²SCAN, in our DFT code (2 atoms): 19 s on 8 vCPUs (AMD EPYC).", "the guest's own crystal, relaxed in r²SCAN+rVV10, in our DFT code (2 atoms): 22 s on 8 vCPUs (AMD EPYC).", "the guest's own crystal, relaxed in PBEsol, in our DFT code (2 atoms): 13 s on 8 vCPUs (AMD EPYC)."]}